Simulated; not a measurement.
{"formula": "Li2FeV(P2O7)2", "space_group": "P1", "property": "electric field gradients and quadrupole couplings", "method": {"name": "r²SCAN+U (U = 2.5 eV on Fe and 1 eV on V)", "program": "dft", "known_error": "In our tests on 74 crystals, none a known magnet or with a U, 83 quadrupole couplings lay typically 10% from the measured ones, but small ones can be far off, and in four salts with nearly degenerate d orbitals Fe's Mössbauer splittings were mostly 1.6 to 3 times too large."}, "notes": ["The gradients are for atoms at rest. Vzz is the tensor's principal value of largest size. A coupling is the size of eQVzz/h, for the isotope's tabulated quadrupole moment Q (Stone, IAEA, INDC(NDS)-0833, 2021). A site's number counts its element's sites in the structure's order.", "The gradients are those of the magnetic state, whose order, uneven filling of the orbitals or slight distortion can give a site a gradient or an asymmetry that the structure's symmetry forbids. Where it makes a site's atoms differ, the largest is given. An NQR line leaves out the hyperfine field of that order, which would split it.", "The remaining notes are on the crystal's structure and ground state.", "In our tests on oxides, the gap in r²SCAN with a U missed measured ones by 0.5 eV on average, and was about as often too wide as too narrow.", "r²SCAN+U can choose the wrong magnetic order, or give one to a crystal that really has none."], "caution": "The crystal's structure or ground state is in some doubt; see the notes after the results.", "structure": {"cell": {"a": 4.828, "b": 6.983, "c": 8.13, "alpha": 89.52, "beta": 89.78, "gamma": 70.92}, "sites": [["Li", "1a", 0, 0, 0], ["Li", "1a", 0.35, 0.6641, 0.5005], ["Fe", "1a", 0.3926, 0.5977, 0.1403], ["V", "1a", 0.9603, 0.0594, 0.6397], ["P", "1a", 0.3881, 0.2467, 0.4244], ["P", "1a", 0.5777, 0.8072, 0.8207], ["P", "1a", 0.773, 0.8549, 0.3187], ["P", "1a", 0.9683, 0.4143, 0.9258], ["O", "1a", 0.0414, 0.2129, 0.8394], ["O", "1a", 0.1226, 0.1858, 0.4639], ["O", "1a", 0.2367, 0.4716, 0.9643], ["O", "1a", 0.309, 0.4511, 0.3375], ["O", "1a", 0.363, 0.8503, 0.6777], ["O", "1a", 0.4227, 0.8216, 0.9855], ["O", "1a", 0.5666, 0.7312, 0.32], ["O", "1a", 0.5733, 0.2452, 0.576], ["O", "1a", 0.5798, 0.0888, 0.2916], ["O", "1a", 0.7823, 0.4195, 0.0784], ["O", "1a", 0.7752, 0.5766, 0.7934], ["O", "1a", 0.7811, 0.934, 0.8182], ["O", "1a", 0.9294, 0.8401, 0.4826], ["O", "1a", 0.9837, 0.8118, 0.174]], "relaxed_in": "r²SCAN+U (U = 2.5 eV on Fe and 1 eV on V)", "starting_structure": "a calculated one from the Materials Project"}, "values": {"sites": {"Li1": {"Vzz_1e21_V_per_m2": 0.17, "asymmetry": 0.78, "isotope": "7Li", "quadrupole_coupling_size_MHz": 0.164, "highest_NQR_line_MHz": 0.09}, "Li2": {"Vzz_1e21_V_per_m2": 0.148, "asymmetry": 0.43, "isotope": "7Li", "quadrupole_coupling_size_MHz": 0.143, "highest_NQR_line_MHz": 0.074}, "Fe": {"Vzz_1e21_V_per_m2": 2.2, "asymmetry": 0.12}, "V": {"Vzz_1e21_V_per_m2": -8.04, "asymmetry": 0.25, "Vzz_axis": "at 67° to its shortest bond (to O)", "isotope": "51V", "quadrupole_coupling_size_MHz": 10.1, "highest_NQR_line_MHz": 2.15}, "P1": {"Vzz_1e21_V_per_m2": 5.24, "asymmetry": 0.19}, "P2": {"Vzz_1e21_V_per_m2": 4.88, "asymmetry": 0.2}, "P3": {"Vzz_1e21_V_per_m2": 5.46, "asymmetry": 0.15}, "P4": {"Vzz_1e21_V_per_m2": 5.85, "asymmetry": 0.22}, "O1": {"Vzz_1e21_V_per_m2": 9.68, "asymmetry": 0.36, "isotope": "17O", "quadrupole_coupling_size_MHz": 5.99, "highest_NQR_line_MHz": 1.75}, "O2": {"Vzz_1e21_V_per_m2": 9.35, "asymmetry": 0.1, "isotope": "17O", "quadrupole_coupling_size_MHz": 5.79, "highest_NQR_line_MHz": 1.73}, "O3": {"Vzz_1e21_V_per_m2": 9.55, "asymmetry": 0.11, "isotope": "17O", "quadrupole_coupling_size_MHz": 5.91, "highest_NQR_line_MHz": 1.77}, "O4": {"Vzz_1e21_V_per_m2": 9.88, "asymmetry": 0.33, "isotope": "17O", "quadrupole_coupling_size_MHz": 6.11, "highest_NQR_line_MHz": 1.8}, "O5": {"Vzz_1e21_V_per_m2": 9.11, "asymmetry": 0.3, "isotope": "17O", "quadrupole_coupling_size_MHz": 5.64, "highest_NQR_line_MHz": 1.66}, "O6": {"Vzz_1e21_V_per_m2": 9.17, "asymmetry": 0.42, "isotope": "17O", "quadrupole_coupling_size_MHz": 5.68, "highest_NQR_line_MHz": 1.65}, "O7": {"Vzz_1e21_V_per_m2": 9.49, "asymmetry": 0.25, "isotope": "17O", "quadrupole_coupling_size_MHz": 5.88, "highest_NQR_line_MHz": 1.74}, "O8": {"Vzz_1e21_V_per_m2": 8.95, "asymmetry": 0.42, "isotope": "17O", "quadrupole_coupling_size_MHz": 5.54, "highest_NQR_line_MHz": 1.61}, "O9": {"Vzz_1e21_V_per_m2": 12.9, "asymmetry": 0.56, "isotope": "17O", "quadrupole_coupling_size_MHz": 7.97, "highest_NQR_line_MHz": 2.27}, "O10": {"Vzz_1e21_V_per_m2": 9.26, "asymmetry": 0.57, "isotope": "17O", "quadrupole_coupling_size_MHz": 5.73, "highest_NQR_line_MHz": 1.63}, "O11": {"Vzz_1e21_V_per_m2": 12.9, "asymmetry": 0.55, "isotope": "17O", "quadrupole_coupling_size_MHz": 7.96, "highest_NQR_line_MHz": 2.27}, "O12": {"Vzz_1e21_V_per_m2": 9.33, "asymmetry": 0.15, "isotope": "17O", "quadrupole_coupling_size_MHz": 5.78, "highest_NQR_line_MHz": 1.73}, "O13": {"Vzz_1e21_V_per_m2": 9.15, "asymmetry": 0.41, "isotope": "17O", "quadrupole_coupling_size_MHz": 5.66, "highest_NQR_line_MHz": 1.65}, "O14": {"Vzz_1e21_V_per_m2": 9.28, "asymmetry": 0.42, "isotope": "17O", "quadrupole_coupling_size_MHz": 5.74, "highest_NQR_line_MHz": 1.67}}}, "ground_state": {"method": "r²SCAN+U", "program": "dft", "energy_above_hull_meV_per_atom": 0, "magnetic_order": "ferrimagnetic", "kind_of_order_is_decided_in_this_method": false}, "notes_on_the_results": {"notes": ["By Löwdin's projections, V's d orbitals hold 3.15 electrons, and dxy + dx²−y² − (dxz + dyz)/2 − dz² is −0.62, with z along the axis of Vzz. These counts move charge from anions to cations, so they compare only between sites with like neighbours, and to about 0.03 electron. A positive imbalance makes Vzz more positive, but uneven p orbitals, which aren't counted, often outweigh it.", "The remaining notes are on the crystal's structure and ground state.", "The magnetic order is undecided, since the lowest states are too close to rank with confidence.", "The electrons with a U may settle in several states, and this is the lowest that a search found in this cell."]}, "run_times": {"this_property": ["r²SCAN+U single point with electric field gradients (22 atoms, 160 k-points, spin-polarised): 1.8 min on 16 vCPUs (Intel Xeon).", "r²SCAN+U single point (22 atoms, 160 k-points, spin-polarised): 2.5 min on 16 vCPUs (Intel Xeon).", "Together these used 69 vCPU-minutes."]}}